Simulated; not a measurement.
{"formula": "AgBi5Te8", "space_group": "F-43m", "property": "electric field gradients and quadrupole couplings", "method": {"name": "r²SCAN+rVV10", "program": "dft", "known_error": "In our tests on 74 crystals, 83 quadrupole couplings of various elements lay typically 10% from the measured ones, and within 25% four times in five, though small ones can be far off."}, "notes": ["The gradients are for atoms at rest. Vzz is the tensor's principal value of largest size. A coupling is the size of eQVzz/h, for the isotope's tabulated quadrupole moment Q (Stone, IAEA, INDC(NDS)-0833, 2021, and for Bi arXiv:2503.19488). A site's number counts its element's sites in the structure's order. The gradients are calculated with harder PAW data than usual, which can change the gradients at elements other than Bi by about a tenth.", "Spin–orbit coupling is left out, which can move the gradients at and beside Bi and Te. In our tests it moved some heavy elements' by next to nothing, and Bi's in Bi₂Se₃ by over half.", "The remaining notes are on the crystal's structure and ground state.", "The ground state's two gaps alone don't show whether spin–orbit coupling has inverted the bands.", "r²SCAN+rVV10 puts Cu's and Ag's filled d levels too high, so such a compound's gap is typically 0.6 to 1.1 eV too narrow, and can close.", "With spin–orbit coupling a gap in r²SCAN+rVV10 is usually too narrow, unless the bands are inverted, so it needn't be nearer the real one than the gap without."], "caution": "Some of these results are doubtful; see the notes after them.", "values": {"sites": {"Ag": {"Vzz_1e21_V_per_m2": 0.0}, "Bi1": {"Vzz_1e21_V_per_m2": 0.0}, "Bi2": {"Vzz_1e21_V_per_m2": -4.8, "asymmetry": 0.0, "Vzz_axis": "along ⟨111⟩", "isotope": "209Bi", "quadrupole_coupling_size_MHz": 48.9, "highest_NQR_line_MHz": 8.15}, "Te1": {"Vzz_1e21_V_per_m2": 22.8, "asymmetry": 0.0}, "Te2": {"Vzz_1e21_V_per_m2": 8.82, "asymmetry": 0.0}}}, "structure": {"cell": {"a": 12.811}, "sites": [["Ag", "4a", 0, 0, 0], ["Bi", "4c", 0.25, 0.25, 0.25], ["Bi", "16e", 0.6308, 0.6308, 0.6308], ["Te", "16e", 0.3843, 0.3843, 0.3843], ["Te", "16e", 0.8728, 0.8728, 0.8728]], "relaxed_in": "r²SCAN+rVV10", "starting_structure": "a calculated one from the Alexandria database"}, "ground_state": {"method": "r²SCAN+rVV10", "program": "dft", "energy_above_hull_meV_per_atom": 90, "magnetic_order": "none"}, "notes_on_the_results": {"notes": ["By Löwdin's projections, Bi2's p orbital along the axis of Vzz holds 0.86 electrons, and the two across it 0.84 each on average. These counts move charge from anions to cations, so they compare only between sites with like neighbours, and to about 0.03 electron. In our tests an imbalance of under 0.2 electron followed the gradient poorly."]}, "run_times": {"this_property": ["r²SCAN+rVV10 single point with electric field gradients (14 atoms, 4×4×4 k-mesh, 800 eV cutoff): 81 s on 4 vCPUs (AMD EPYC).", "r²SCAN+rVV10 single point (14 atoms, 4×4×4 k-mesh): 36 s on 4 vCPUs (AMD EPYC).", "Together these used 7.8 vCPU-minutes."]}}